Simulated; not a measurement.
{"fragment": "SiH3", "formula": "SiH3", "face": "C49-TiSi₂(021)", "about": "Part of a network of reactions for the thermal atomic layer deposition of TiSi2 on itself. The slab was cut from the crystal at rev-vdW-DF2's lattice (a = 3.537, b = 13.585, c = 3.572 Å), and is 8.6 Å thick, with its lowest 56% of atoms held and Si outermost. In rev-vdW-DF2 it had the lowest surface energy, by only 0.1%, of 34 endings of 9 low-index faces that aren't polar, each in its smallest cell, at chemical potentials midway between those of the film's equilibria with its two neighbouring solids. In rev-vdW-DF2's tests of this slab with Cl, CO and an adatom, a finer k-mesh than the energies' moved an energy of adsorption by up to 0.010 eV (0.7%), a wider cell (where the site was the same) by 0.01 eV (0.8%), and more held layers by 0.04 eV (3.3%), where the percentages are of those energies' mean size. By rev-vdW-DF2's static energies this ending would take up more Si even at the film's Si-poor limit, so a lone fragment here binds to a face that would probably be partly covered. The solid TiSi2 of a cycle's reactions is the usual form, against which this one's static energy is -0.015 eV an atom in rev-vdW-DF2. The film is taken to be this form of the crystal, though it may grow in another, or be amorphous.", "method": "Plane-wave PAW DFT. rev-vdW-DF2 made the structures and vibrations, from starts that learned potentials proposed, and r²SCAN+rVV10, optB88-vdW and RPBE are single points on those structures. optB88-vdW is close kin to rev-vdW-DF2, so their agreement shows little, and RPBE has no dispersion, so it binds large fragments too weakly. A star marks what is adsorbed. Each fragment is alone in its cell on a clean face, where a film that grows is crowded and rough. Energies are electronic, with no zero-point energy unless they say so. The slab is Ti30Si60, with its lowest 50 atoms held, in a cell of 1.36 nm² by 25 Å, with a dipole correction. Its k-mesh is 2×2 shifted for structures and 3×3 for energies, which are extrapolated from a Gaussian smearing of 0.2 eV. Each energy had a search for lower electronic states. rev-vdW-DF2's also tested for a magnet, and the other methods have spin only where it found one. Free molecules and solids were relaxed in rev-vdW-DF2 too, in cells and meshes of their own, and each method has one cutoff for them and the slab. Atoms count as bonded within 1.22 times the sum of their covalent radii plus 0.1 Å, and hollows of different stacking aren't told apart. Wavenumbers are with the slab held still, so by the reduced mass the stretch of a bond to one of its atoms is too low, by up to about half where that atom is much the lighter.", "search": "The learned potential PET-MAD relaxed 32 starts, which were made by docking it at random sites. It then tried 16 changes to the lowest. Another learned potential relaxed 96 more starts. DFT relaxed 3 of the proposed structures.", "known_errors": ["Against 9 binding energies of H, O and small molecules on Ru, Rh and Ir, derived from measurements, the mean absolute error was 0.33 eV (29% of the mean size) in rev-vdW-DF2, 0.49 (43%) in r²SCAN+rVV10, 0.33 (29%) in optB88-vdW and 0.29 (25%) in RPBE. In rev-vdW-DF2, all of them were too strong. RPBE's error is mostly that of NH₃ and two alkanes, which it binds too weakly or not at all. In rev-vdW-DF2, 7 differences between them of over 0.2 eV (0.61 on average) were 25% off, and 100% had the right sign. So rev-vdW-DF2 missed our pass mark (0.2 eV and 25%, with differences under 50% off and 85% right in sign). Trends between faces are barely tested. No measured case had a halogen, a precursor or a large ligand, or was on Mo or a compound.", "A random 75 early fragments were searched again, about three times as hard and from another seed. In rev-vdW-DF2 that found a state over 0.1 eV lower (3% of a mean formation energy) in 6 of them, by at most 0.8 eV. The larger ones among them had had about 50 to 65 starts on PET-MAD, where later ones have 112."], "formation_energy_eV": {"reaction": "SiH4(g) → SiH3* + 0.5 H2(g)", "rev-vdW-DF2": -0.96, "r²SCAN+rVV10": -1.04, "optB88-vdW": -0.9, "RPBE": -0.44, "range": "0.60 eV, 72% of their mean size (0.14 eV without RPBE)", "signs": "agree"}, "in_rev-vdW-DF2": {"bonded": "Si to 1 Si and 1 Ti; H to 1 Ti", "bonds_to_the_slab_Å": {"Si1–Si(s)": [2.31], "Si1–Ti(s)": [2.89], "H2–Ti(s)": [1.98]}, "own_bonds_Å": {"Si1–H2": 1.56, "Si1–H3": 1.49, "Si1–H4": 1.49}, "bader_charge_e": -0.12, "bader_charges_e": {"Si1": 1.8, "H2": -0.67, "H3": -0.63, "H4": -0.63}, "work_function_eV": {"clean": 4.95, "with_it": 4.73}, "d_band_centre_of_the_bonded_atoms_when_clean_eV": 1.01, "largest_move_of_a_slab_atom_Å": 0.24, "wavenumbers_cm-1": "94 161 303 307 448 566 759 869 1112 1749 2152 2172", "poses_and_their_eV_above_it_on_the_structures_mesh": [["Si to 1 Si and 1 Ti; H to 1 Ti", 0.0], ["Si to 1 Si and 1 Ti; H to 1 Ti", 0.56]], "structure_Å": "Si1 0.00 0.00 1.51; H2 0.97 1.12 1.01; H3 0.88 -0.88 2.33; H4 -0.99 0.74 2.33; Ti(s) 0.97 1.12 -0.98; Si(s) -0.86 -1.00 -0.39"}, "run_times": ["a search for a fragment's poses with the learned potential PET-MAD (94 atoms): 182 s on 16 vCPUs (Intel Xeon).", "relaxations with a learned potential, and not DFT (94 atoms): 10 s on one shared H100.", "rev-vdW-DF2 relaxation of a slab, 4 runs (90 to 94 atoms): 51 to 136 s each on 16 vCPUs (AMD EPYC, Intel Xeon).", "rev-vdW-DF2 single point on a slab, with a search for lower electronic states, 3 runs (90 to 94 atoms): 31 to 283 s each on 16 vCPUs (AMD EPYC, Intel Xeon).", "r²SCAN+rVV10 single point on a slab, with a search for lower electronic states, 2 runs (90 to 94 atoms): 119 to 158 s each on 16 vCPUs (AMD EPYC).", "optB88-vdW single point on a slab, with a search for lower electronic states, 2 runs (90 to 94 atoms): 33 to 103 s each on 16 vCPUs (AMD EPYC, Intel Xeon).", "RPBE single point on a slab, with a search for lower electronic states, 2 runs (90 to 94 atoms): 44 to 61 s each on 16 vCPUs (AMD EPYC).", "rev-vdW-DF2 force constants of an adsorbate by finite differences in the DFT code (94 atoms): 727 s on 16 vCPUs (Intel Xeon)."]}